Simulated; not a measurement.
{"formula": "MnO", "space_group": "Fm-3m", "property": "the electronic and static permittivities, Born charges and optical vibrations at Γ", "method": {"name": "the dielectric response, starting from the crystal as relaxed in r²SCANh", "program": "our DFT code", "run_in": "r²SCAN, with HSE06's ε∞", "as_run": ["A magnet's response isn't set up here in r²SCANh, so the crystal was relaxed again in r²SCAN. Its cell is then 0.1% smaller, and its gap on the k-mesh is 1.70 eV."], "in_general": "Perturbation theory gives the electronic permittivity and, except in most magnets, the Born charges. Where it can't take the ground state's functional, another stands in. Harmonic vibrations give the ions' part. Against measurements, r²SCAN's electronic permittivity was typically 5% off (HSE06's 2%), at worst 31% high or 66% low, and the top frequency 3%. Across 120 crystals, r²SCAN's static permittivity was typically 4% off below 20, and 21% above. Our DFT code gives the electrons' response and force constants. A repeat uses VASP. Our own scripts take slopes where runs give only forces or Berry phases, impose symmetry and sum rules, find the modes, and apply Gonze and Lee's formulas.", "caveats": ["Our DFT code calculated the vibrations at Γ and the Born charges in r²SCAN, from the forces and the Berry phases with atoms moved, for the relaxed crystal, in its magnetic order and averaged over that order's domains. Perturbation theory here doesn't take that functional with spin, so the electronic permittivity is HSE06's, on the same structure. In our tests HSE06's electronic permittivity was 5% below the measured one in MnO, and 7 to 25% below PBEsol+U's in four oxides."]}, "notes": ["Our DFT code calculated the vibrations at Γ and the Born charges in r²SCAN, from the forces and the Berry phases with atoms moved, for the relaxed crystal, in its magnetic order and averaged over that order's domains. Perturbation theory here doesn't take that functional with spin, so the electronic permittivity is HSE06's, on the same structure. In our tests HSE06's electronic permittivity was 5% below the measured one in MnO, and 7 to 25% below PBEsol+U's in four oxides."], "values": {"electronic_permittivity": "4.63 (in HSE06, on the structure from r²SCAN)", "static_permittivity": 25.0, "refractive_index": "2.151 (in HSE06, on the structure from r²SCAN)", "birefringence": "0 (in HSE06, on the structure from r²SCAN)", "lowest_optical_vibration_at_Γ_in_cm⁻¹": "236 (in r²SCAN)", "highest_vibration_at_Γ_without_the_longitudinal_shift_in_cm⁻¹": "236 (in r²SCAN)", "highest_vibration_at_Γ_with_the_longitudinal_shift_in_cm⁻¹": 549}, "structure": {"cell": {"a": 4.415}, "sites": [["Mn", "4a", 0, 0, 0], ["O", "4b", 0.5, 0.5, 0.5]], "relaxed_in": "r²SCANh", "starting_structure": "a measured one from the Crystallography Open Database"}, "notes_on_the_results": {"notes": ["A magnet's response isn't set up here in r²SCANh, so the crystal was relaxed again in r²SCAN. Its cell is then 0.1% smaller, and its gap on the k-mesh is 1.70 eV.", "Electronic permittivity ε∞, with the ions held: 4.63. Well below the gap and above the vibrations, the mean gives a refractive index of 2.151.", "Born charges in e, as means over directions: Mn +2.48, O −2.48.", "Static permittivity, with the ions free and the cell held: 25.0. The ions' part comes from the vibration at 236 cm⁻¹, whose kinetic energy is 77% O and 23% Mn.", "Optical vibrations at Γ, without the longitudinal shift, in cm⁻¹: 236* (×3). Those marked * are infrared-active. With the field that a long polar wave brings, the highest frequency in any direction is 549 cm⁻¹.", "For comparison, the crystal was relaxed again and calculated wholly in PBEsol, with a U of 3.9 eV on Mn. Its volume there is 2.3% larger. That gives a mean electronic permittivity of 5.21 and a static one of 22.0, with the lowest vibration at 250 cm⁻¹."]}, "run_times": {"this_calculation": ["Our DFT code, r²SCAN single point, 2 runs (4 atoms, spin-polarised): 6 s (196 k-points) and 13 s (864 k-points) on 4 vCPUs (Intel Xeon).", "Our DFT code, r²SCAN relaxation (4 atoms, 196 k-points, spin-polarised, 4 steps): 24 s on 4 vCPUs (Intel Xeon).", "Our DFT code, r²SCAN single point with band energies, 2 runs (4 atoms, 864 k-points, spin-polarised): 10 s (bands at 37 k-points) and 23 s (bands at 150 k-points) on 4 vCPUs (Intel Xeon).", "Our DFT code, r²SCAN finite-difference Γ-point phonons with their ground state (4 atoms, 432 k-points, spin-polarised): 46 s on 16 vCPUs (Intel Xeon).", "Our DFT code, r²SCAN single point with Berry-phase polarisation, 3 runs (4 atoms, 9×9×9 k-mesh, spin-polarised): 34 to 99 s each on 4 vCPUs (Intel Xeon), summing to 3.7 min.", "Our DFT code, HSE06 single point (4 atoms, 108 k-points, spin-polarised): 19 s on 16 vCPUs (Intel Xeon).", "Our DFT code, HSE06 DFPT permittivity and Born charges with their ground state (4 atoms, 108 k-points, 144-point k-mesh for the field's response in a reduced basis, 48-point k-mesh for the exact exchange in that response, spin-polarised): 2.4 min on 16 vCPUs (Intel Xeon).", "Our DFT code, PBEsol+U single point, 2 runs (4 atoms, spin-polarised): 4 s (196 k-points) and 9 s (864 k-points) on 4 vCPUs (Intel Xeon).", "Our DFT code, PBEsol+U relaxation (4 atoms, 196 k-points, spin-polarised, 5 steps): 12 s on 4 vCPUs (Intel Xeon).", "Our DFT code, PBEsol+U single point with band energies, 2 runs (4 atoms, 864 k-points, spin-polarised): 8 s (bands at 18 k-points) and 15 s (bands at 150 k-points) on 4 vCPUs (Intel Xeon).", "Our DFT code, PBEsol+U DFPT Γ-point phonons, permittivity and Born charges with their ground state (4 atoms, 432 k-points, 576-point k-mesh for the field's response in a reduced basis, spin-polarised): 4.8 min on 4 vCPUs (Intel Xeon).", "Together these used 98 vCPU-minutes."]}}